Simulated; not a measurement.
{"series": "a proton's hop in amorphous HfO₂, towards the channel's middle, in a stack of amorphous HfO₂ on amorphous InGa₃Zn₂O₈, by its depth at interface 2, amorphous InGa₃Zn₂O₈ over amorphous HfO₂", "what_changes": "its depth, and with it the local bonds and strain, which differ from site to site", "about": "These values are gathered from the members' own records, and the series may have further members that aren't given here. A pair of members is compared in the methods that have both. The methods disagree on it if two put it in opposite orders, each by more than any stated margin, and it's otherwise too close to tell if one is within that margin. Signs are counted likewise. A percentage is null where the mean size is within the margin. Agreement between methods doesn't show that they're right.", "quantities": [{"quantity": "the barrier from the start, in eV", "methods_and_checks": ["Plane-wave PAW DFT, with waves that fade out about a cutoff of 510 eV and end at 561, the one k-point (¼, ¼, ¼) and 0.01 eV of Gaussian smearing. A learned potential proposed each route, and r²SCAN and HSE06 each relaxed its ends and its elastic band, unless a member's note says otherwise. The other hybrids are single points on HSE06's path, and the other functionals on r²SCAN's. Each member has its own lowest route, so the partner atoms can differ, as well as what the series changes. A route has a start and an end. Each is this route's own local minimum, with the reactants or the products side by side, and their lowest form can lie well under it. Against 10 measured activation energies of H₂'s reaction with dangling bonds and of the H's loss, with zero-point terms, HSE06 was 0.35 eV off on average (16% of their size). That missed our marks, but beat predicting no change between like cases. The others' mean misses were: HISS 0.36 eV (17%), r²SCAN 0.39 eV (18%). At the Si and Ge of a channel, its barriers counted from H₂ in the gas were on average 0.33 eV too low (21%), and its energies to free an H atom 0.48 eV too high (18%). Some of the measured barriers count from H₂ dissolved in the oxide, which could move that first error by 0.1 eV (6%) either way. Those are all in Si, SiGe, SiC or SiO₂, and no other material's, passivant's or step's energy was checked."], "members": [{"member": "at a depth of 0.1 Å (O125, which was bonded to two Hf, one In and one Zn)", "note": "The two paths differ in whether O125–Hf155 changes, so some of the functionals' spread may come from that.", "HSE06": 0.08, "HISS": 0.13, "r²SCAN": 0.07}, {"member": "at a depth of 0.9 Å (O204, which was bonded to two Hf and one Zn)", "note": "In r²SCAN another route's start, with the reactants placed otherwise, lies 0.19 eV under this one's, so the barrier from there is that much higher.", "HSE06": 0.52, "HISS": 0.62, "r²SCAN": 0.49}, {"member": "at a depth of 2.0 Å (O111, which was bonded to three Hf)", "note": "The two paths differ in whether Ga10–O233 and In32–O192 change, so some of the functionals' spread may come from that.", "HSE06": 1.02, "HISS": 1.06, "r²SCAN": 0.99}, {"member": "at a depth of 3.0 Å (O219, which was bonded to three Hf)", "HSE06": 1.4, "HISS": 1.52, "r²SCAN": 1.31}, {"member": "at a depth of 5.5 Å (O194, which was bonded to four Hf)", "note": "The two paths differ in whether Hf177–H261 changes, so some of the functionals' spread may come from that.", "HSE06": 0.03, "HISS": 0.01, "r²SCAN": 0.03}], "agreement": {"margin": 0.05, "all methods": {"on_each_member's_sign": {"agree": 4, "disagree": 0, "too_close_to_tell": 1}, "on_each_pair's_order": {"agree": 9, "disagree": 0, "too_close_to_tell": 1}}, "HISS against HSE06": {"on_each_member's_sign": {"agree": 4, "disagree": 0, "too_close_to_tell": 1}, "on_each_pair's_order": {"agree": 9, "disagree": 0, "too_close_to_tell": 1}, "mean_difference": 0.058, "mean_absolute_difference_as_percent_of_the_mean_size": 10.8, "mean_absolute_difference_in_changes_between_members_as_percent_of_their_mean_size": 9.2}, "r²SCAN against HSE06": {"on_each_member's_sign": {"agree": 4, "disagree": 0, "too_close_to_tell": 1}, "on_each_pair's_order": {"agree": 9, "disagree": 0, "too_close_to_tell": 1}, "mean_difference": -0.032, "mean_absolute_difference_as_percent_of_the_mean_size": 5.2, "mean_absolute_difference_in_changes_between_members_as_percent_of_their_mean_size": 5.4}}}, {"quantity": "the reverse barrier, in eV", "methods_and_checks": ["Plane-wave PAW DFT, with waves that fade out about a cutoff of 510 eV and end at 561, the one k-point (¼, ¼, ¼) and 0.01 eV of Gaussian smearing. A learned potential proposed each route, and r²SCAN and HSE06 each relaxed its ends and its elastic band, unless a member's note says otherwise. The other hybrids are single points on HSE06's path, and the other functionals on r²SCAN's. Each member has its own lowest route, so the partner atoms can differ, as well as what the series changes. A route has a start and an end. Each is this route's own local minimum, with the reactants or the products side by side, and their lowest form can lie well under it. Against 10 measured activation energies of H₂'s reaction with dangling bonds and of the H's loss, with zero-point terms, HSE06 was 0.35 eV off on average (16% of their size). That missed our marks, but beat predicting no change between like cases. The others' mean misses were: HISS 0.36 eV (17%), r²SCAN 0.39 eV (18%). At the Si and Ge of a channel, its barriers counted from H₂ in the gas were on average 0.33 eV too low (21%), and its energies to free an H atom 0.48 eV too high (18%). Some of the measured barriers count from H₂ dissolved in the oxide, which could move that first error by 0.1 eV (6%) either way. Those are all in Si, SiGe, SiC or SiO₂, and no other material's, passivant's or step's energy was checked."], "members": [{"member": "at a depth of 0.1 Å (O125, which was bonded to two Hf, one In and one Zn)", "note": "The two paths differ in whether O125–Hf155 changes, so some of the functionals' spread may come from that.", "HSE06": 0.57, "HISS": 0.61, "r²SCAN": 0.58}, {"member": "at a depth of 0.9 Å (O204, which was bonded to two Hf and one Zn)", "note": "In r²SCAN another route's start, with the reactants placed otherwise, lies 0.19 eV under this one's, so the barrier from there is that much higher.", "HSE06": 0.73, "HISS": 0.79, "r²SCAN": 0.67}, {"member": "at a depth of 2.0 Å (O111, which was bonded to three Hf)", "note": "The two paths differ in whether Ga10–O233 and In32–O192 change, so some of the functionals' spread may come from that.", "HSE06": 0.53, "HISS": 0.6, "r²SCAN": 0.53}, {"member": "at a depth of 3.0 Å (O219, which was bonded to three Hf)", "HSE06": 1.28, "HISS": 1.39, "r²SCAN": 1.19}, {"member": "at a depth of 5.5 Å (O194, which was bonded to four Hf)", "note": "The two paths differ in whether Hf177–H261 changes, so some of the functionals' spread may come from that.", "HSE06": 0.7, "HISS": 0.76, "r²SCAN": 0.66}], "agreement": {"margin": 0.05, "all methods": {"on_each_member's_sign": {"agree": 5, "disagree": 0}, "on_each_pair's_order": {"agree": 8, "disagree": 0, "too_close_to_tell": 2}}, "HISS against HSE06": {"on_each_member's_sign": {"agree": 5, "disagree": 0}, "on_each_pair's_order": {"agree": 8, "disagree": 0, "too_close_to_tell": 2}, "mean_difference": 0.068, "mean_absolute_difference_as_percent_of_the_mean_size": 8.9, "mean_absolute_difference_in_changes_between_members_as_percent_of_their_mean_size": 9.0}, "r²SCAN against HSE06": {"on_each_member's_sign": {"agree": 5, "disagree": 0}, "on_each_pair's_order": {"agree": 8, "disagree": 0, "too_close_to_tell": 2}, "mean_difference": -0.036, "mean_absolute_difference_as_percent_of_the_mean_size": 5.2, "mean_absolute_difference_in_changes_between_members_as_percent_of_their_mean_size": 15.7}}}, {"quantity": "the reaction energy, in eV", "methods_and_checks": ["Plane-wave PAW DFT, with waves that fade out about a cutoff of 510 eV and end at 561, the one k-point (¼, ¼, ¼) and 0.01 eV of Gaussian smearing. A learned potential proposed each route, and r²SCAN and HSE06 each relaxed its ends and its elastic band, unless a member's note says otherwise. The other hybrids are single points on HSE06's path, and the other functionals on r²SCAN's. Each member has its own lowest route, so the partner atoms can differ, as well as what the series changes. A route has a start and an end. Each is this route's own local minimum, with the reactants or the products side by side, and their lowest form can lie well under it. Against 10 measured activation energies of H₂'s reaction with dangling bonds and of the H's loss, with zero-point terms, HSE06 was 0.35 eV off on average (16% of their size). That missed our marks, but beat predicting no change between like cases. The others' mean misses were: HISS 0.36 eV (17%), r²SCAN 0.39 eV (18%). At the Si and Ge of a channel, its barriers counted from H₂ in the gas were on average 0.33 eV too low (21%), and its energies to free an H atom 0.48 eV too high (18%). Some of the measured barriers count from H₂ dissolved in the oxide, which could move that first error by 0.1 eV (6%) either way. Those are all in Si, SiGe, SiC or SiO₂, and no other material's, passivant's or step's energy was checked."], "members": [{"member": "at a depth of 0.1 Å (O125, which was bonded to two Hf, one In and one Zn)", "note": "The two paths differ in whether O125–Hf155 changes, so some of the functionals' spread may come from that.", "HSE06": -0.49, "HISS": -0.48, "r²SCAN": -0.51}, {"member": "at a depth of 0.9 Å (O204, which was bonded to two Hf and one Zn)", "note": "In r²SCAN another route's start, with the reactants placed otherwise, lies 0.19 eV under this one's, so the barrier from there is that much higher.", "HSE06": -0.2, "HISS": -0.17, "r²SCAN": -0.18}, {"member": "at a depth of 2.0 Å (O111, which was bonded to three Hf)", "note": "The two paths differ in whether Ga10–O233 and In32–O192 change, so some of the functionals' spread may come from that.", "HSE06": 0.49, "HISS": 0.46, "r²SCAN": 0.47}, {"member": "at a depth of 3.0 Å (O219, which was bonded to three Hf)", "HSE06": 0.12, "HISS": 0.13, "r²SCAN": 0.13}, {"member": "at a depth of 5.5 Å (O194, which was bonded to four Hf)", "note": "The two paths differ in whether Hf177–H261 changes, so some of the functionals' spread may come from that.", "HSE06": -0.67, "HISS": -0.75, "r²SCAN": -0.63}], "agreement": {"margin": 0.05, "all methods": {"on_each_member's_sign": {"agree": 5, "disagree": 0}, "on_each_pair's_order": {"agree": 10, "disagree": 0}}, "HISS against HSE06": {"on_each_member's_sign": {"agree": 5, "disagree": 0}, "on_each_pair's_order": {"agree": 10, "disagree": 0}, "mean_difference": -0.012, "mean_absolute_difference_as_percent_of_the_mean_size": 8.1, "mean_absolute_difference_in_changes_between_members_as_percent_of_their_mean_size": 8.9}, "r²SCAN against HSE06": {"on_each_member's_sign": {"agree": 5, "disagree": 0}, "on_each_pair's_order": {"agree": 10, "disagree": 0}, "mean_difference": 0.006, "mean_absolute_difference_as_percent_of_the_mean_size": 5.6, "mean_absolute_difference_in_changes_between_members_as_percent_of_their_mean_size": 5.5}}}]}